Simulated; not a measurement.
{"formula": "Sc2Zr5O13", "space_group": "R3", "property": "Pockels effect", "method": {"name": "r²SCAN perturbation theory for χ⁽²⁾, the Raman tensors, the Born charges and the vibrations at Γ, in a clamped cell at 0 K and at low optical frequency", "program": "The DFT code, with our own scripts for combining those by Veithen, Gonze and Ghosez's formula", "known_error": "In our tests on ten bulk crystals with gaps over 1.5 eV in r²SCAN, a main entry was typically 16% from the measured one and 0.6 to 1.3 times it, but three or four times off against films of AlN and GaN, and other entries were rougher."}, "notes": ["r is in Voigt's notation, with x along a and z along c. Symmetry gives the entries that aren't listed, and all change sign in the inverted crystal.", "Each largest value is over all polarisations of the light and directions of the field. The field's sense, which isn't given, is the one that makes r positive, and its parts' signs follow that.", "A field E changes the refractive index n by −n³rE/2.", "The remaining notes are on the crystal's structure and ground state.", "The gap in r²SCAN is typically 20 to 30% too narrow, by our tests."], "structure": {"cell": {"a": 9.57, "c": 17.37}, "sites": [["Sc", "3a", 0, 0, 0], ["Sc", "9b", 0.0394, 0.2648, 0.6652], ["Zr", "3a", 0, 0, 0.4978], ["Zr", "9b", 0.0356, 0.2266, 0.1703], ["Zr", "9b", 0.1041, 0.705, 0.9905], ["Zr", "9b", 0.1473, 0.7061, 0.4848], ["O", "3a", 0, 0, 0.1358], ["O", "3a", 0, 0, 0.8488], ["O", "9b", 0.0168, 0.8189, 0.4358], ["O", "9b", 0.0245, 0.1953, 0.2945], ["O", "9b", 0.0386, 0.2509, 0.791], ["O", "9b", 0.0728, 0.2387, 0.045], ["O", "9b", 0.1173, 0.7013, 0.8643], ["O", "9b", 0.1468, 0.4659, 0.2189], ["O", "9b", 0.1572, 0.6925, 0.3604], ["O", "9b", 0.1671, 0.7324, 0.6123]], "relaxed_in": "r²SCAN", "starting_structure": "a calculated one from the Materials Project"}, "values": {"largest_r_pm_per_V": 0.89, "largest_n3r_pm_per_V": 9.59, "largest_n3r_over_the_permittivity_along_the_field_pm_per_V": 0.28, "of_the_largest_r": {"light_polarised": "at θ = 85° from z and φ = 48° from x", "field": "at θ = 16° from z and φ = 37° from x", "electrons_part_pm_per_V": 0.03, "ions_part_pm_per_V": 0.86, "clamped_permittivity_along_the_field": 34.1, "vibrations_that_give_most": [{"frequency_cm-1": 75, "part_pm_per_V": 0.62, "kinetic_energy": "49% on Sc, 27% on O and 24% on Zr"}]}, "of_the_largest_n3r_over_the_permittivity": {"light_polarised": "at θ = 82° from z and φ = 46° from x", "field": "at θ = 26° from z and φ = 40° from x", "refractive_index": 2.211, "r_pm_per_V": 0.87, "electrons_part_pm_per_V": 0.04, "ions_part_pm_per_V": 0.83, "clamped_permittivity_along_the_field": 33.2, "vibrations_that_give_most": [{"frequency_cm-1": 75, "part_pm_per_V": 0.57, "kinetic_energy": "49% on Sc, 27% on O and 24% on Zr"}]}, "r_pm_per_V": {"r13": 0.86, "r33": 0.38, "r51": 0.16, "r22": -0.16, "r11": -0.15, "r41": 0.03}, "electrons_parts_pm_per_V": {"r13": 0.02, "r33": -0.03, "r51": 0.02, "r22": -0.04, "r11": -0.04, "r41": 0.0}, "ions_parts_pm_per_V": {"r13": 0.84, "r33": 0.4, "r51": 0.14, "r22": -0.11, "r11": -0.11, "r41": 0.03}, "refractive_indices_for_light_polarised": {"across c": 2.211, "along c": 2.202}}, "ground_state": {"method": "r²SCAN", "program": "dft", "energy_above_hull_meV_per_atom": 38, "magnetic_order": "none"}, "notes_on_the_results": {"notes": ["The electrons' response keeps r²SCAN's own gap, which is about 4.3 eV on its k-mesh, though a mesh can miss the band edges. The cell is clamped, as above its acoustic resonances, so the part that a piezoelectric strain adds is left out.", "The product n³r is largest for about the same light and field as r."]}, "run_times": {"this_property": ["r²SCAN DFPT Raman tensors and χ⁽²⁾ with their ground state (40 atoms, 2×2×2 k-mesh, 3×3×3 k-mesh for the density and further k-points of its own for the field's response): 2.4 min on 16 vCPUs (AMD EPYC).", "r²SCAN DFPT Γ-point phonons, permittivity and Born charges with their ground state (40 atoms, 3×3×3 k-mesh, further k-points of its own for the field's response): 7 s on one H100 GPU.", "Together these used 39 vCPU-minutes and 7 s of an H100."]}}